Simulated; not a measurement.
{"property": "core-level binding energies and their shifts (XPS)", "surface": "amorphous InGaZnO₄ with 6.9 OH per nm²", "species": "What this step leaves on the surface.", "step": "Later ligand exchange, on amorphous InGaZnO₄ with 6.9 OH per nm²: first SiH₃(NiPr₂) binds at O–H and loses NiPr₂ as HNiPr₂; and in this step the grafted group loses H as H₂ to another O–H", "equation": "O–H* + O–SiH₃* → (O)₂SiH₂* + H₂", "notation": "A star marks what is bound to the surface. The atoms before a grafted atom count the surface's hydrogens that its ligands have taken, and it may be bonded to more. NiPr₂ is diisopropylamido.", "molecules": ["SiH₃(NiPr₂), (diisopropylamino)silane (DIPAS)", "H₂, hydrogen"], "structure_from": "r²SCAN+rVV10 in our DFT code relaxed it, after a search with a learned potential. In that functional the step's energy is -0.75 eV, where a negative one is downhill. That doesn't show that the step occurs, and the product may have lower forms.", "series": ["Core levels after a step on several surfaces: first SiH₃(NiPr₂) binds at X–H and loses NiPr₂ as HNiPr₂; and in this step the grafted group loses H as H₂ to another X–H, changing the surface"], "slab": "The slab was cut from a glass that the learned potential PET-MAD-S 1.6 quenched from the melt, and that r²SCAN+rVV10 relaxed to zero stress. Its lower part is held, and carries three split water molecules. That potential placed the water, and annealed the slab, and r²SCAN+rVV10 then chose among several forms. Here its cell has 55 O, 12 Zn, 12 In, 12 Ga, 14 H and Si in all, on 1.16 nm², which makes 0.86 of the added species per nm². This is one patch of 1.2 nm² of one glass, whose sites differ from each other and from other patches'. The clean face is metastable, as a rearranged form of a slab of 105 atoms lies about 0.4 eV lower in r²SCAN+rVV10.", "definition": "A binding energy is the energy that takes one electron out of that atom's core shell, with the other electrons relaxed and the nuclei held, as in the main line of an X-ray photoelectron spectrum (XPS). It counts from the clean face's vacuum level, with the substrate's own lines held where they are on the clean face, as spectra are aligned in practice. A measured spectrum counts from the sample's Fermi level, and so lies several eV lower, so it's the distances between the lines here, the substrate's included, that compare with one. A shift is this line less the other, so that a positive one is a higher binding energy. Its initial-state part is the change in the depth of the shell's Kohn–Sham level without a hole, and its final-state part is the rest, which is negative where the hole is better screened. Satellites, multiplets and vibrations are left out.", "method": "Plane-wave PAW DFT in VASP 6.6.1, in r²SCAN, HSE06 and PBEsol, all on that one structure, with a cutoff of 450 eV, real-space projectors, Gaussian smearing of 0.05 eV, the Γ point, and the Coulomb kernel cut off across the vacuum. The PAW files are O, Zn, In_d, Ga_d, H and Si_GW. Each energy is the difference of two self-consistent total energies, with and without the hole (ΔSCF). The hole is spherical and has no spin, and the rest of the core is frozen. The runs have no spin. The electron leaves the slab. Our own classical correction turns the thin slab, with a hole in every cell, into a thick solid with one hole. It treats the hole as a charge in a layered dielectric (after Komsa and Pasquarello, Phys. Rev. Lett. 110, 095505, 2013), whose permittivity is the slab's own answer to a field in r²SCAN. With a hole the bands' fillings are held, with few or no empty bands, so VASP's warnings of too few bands and of their order are expected. The energy is minimised until a step gains under 3 meV, or for at most 16 steps (twice, if those still gain over 30), in PBEsol from the ground state's orbitals, and then in each other functional from the last one's. That aims at the state which grows out of the ground state, though where the hole pulls an empty level down, electrons can drift into it. Charges are Bader's, from critic2, and count the hole's own. They're only a rough guide to a shift, since a hole makes its atom's basin swell, and the border between two atoms of one element moves easily. So a species' gain of Bader electrons overstates what the hole draws from the slab, most of all where its atom is bonded to the surface. A bond here is a distance within about 0.4 Å of the sum of two covalent radii. For H that is 0.3 Å, so a line's fragment may be named without an H that bridges to the surface.", "scale": "The calculation gives only differences, so each functional is made to match one measured line of each element, which no shift depends on: Si 2p3/2 at 107.1 eV in SiH4 gas (our estimate from the 107.3 eV that Ozaki et al., 2016 give for Si 2p, which we take for the doublet's centre); O 1s at 539.9 eV in H2O gas (as given by Ozaki et al., 2016); Ga 2p3/2 at 1116.4 eV from the Fermi level in gallium (as given by the X-Ray Data Booklet), with HSE06 made to match r²SCAN on GaMe3 gas instead; In 3d5/2 at 443.9 eV from the Fermi level in indium (as given by the X-Ray Data Booklet), with HSE06 made to match r²SCAN on InMe3 gas instead; Zn 2p3/2 at 1021.8 eV from the Fermi level in zinc (as given by the X-Ray Data Booklet), with HSE06 made to match r²SCAN on ZnMe2 gas instead. ", "known_errors": "Our lab check was on OH, water and small molecules on oxides, half of them on TiO₂. r²SCAN missed 14 measured shifts between two lines of one element in one sample by 0.30 eV on average, or 11% of their mean size (HSE06 by 0.31 eV and PBEsol by 0.29 eV), and by 1.1 at most, and had the right sign in 14 of the 14 of 0.2 eV or more. It missed 4 distances between lines of unlike elements by 0.34 eV on average, or 0.16% (HSE06 by 0.26 eV and PBEsol by 0.53 eV), and by 0.5 at most. That met our own marks. It had no case like this one, with such a species on this sort of substrate, so these values' errors may be larger. The scale of Ga, In and Zn is set in a metallic crystal, and carries over to other materials less well. On such scales r²SCAN's binding energies of gases were off from measurements by -0.1 to +0.1 eV for Sn, -1.2 to -0.3 eV for Ti, -1.1 to -0.3 eV for Cr, +0.3 to +0.4 eV for Fe and +0.2 to +0.9 eV for Co (at most 0.3%), and no other element was tested. A distance between such a line and another element's has that error too, and shifts between like compounds should be surer. On the molecules by which we chose the PAW files, r²SCAN's shifts differed on average from those of all-electron PySCF, whose whole core relaxes, by 0.18 eV for Si (7%; 6 molecules; 0.11 eV in the final-state part alone), 0.03 eV for O (2%; 8 molecules; 0.05 eV in the final-state part alone), 0.04 eV for Ga (2%; 4 molecules; 0.29 eV in the final-state part alone), 0.04 eV for In (2%; 3 molecules; 0.08 eV in the final-state part alone) and 0.14 eV for Zn (6%; 3 molecules; 0.29 eV in the final-state part alone). In tests on a few insulators and semiconductors, a line moved by 0.03 eV on average and 0.16 at most with the holes twice as far apart, at the same coverage (21 holes, in PBEsol); by 0.03 eV on average and 0.10 at most with a thicker slab (9 holes, in PBEsol); by 0.01 eV on average and 0.08 at most with a finer k-mesh (15 holes, in PBEsol); by 0.03 eV on average and 0.13 at most with a cutoff of 600 eV and exact projectors (9 holes, in r²SCAN). Between our thin slabs of one compound, the distance of the substrate's own lines from each other varies by up to about 0.4 eV (0.7 in SrTiO₃). No shift of a surface species from a free molecule was checked against measurements, and such a one also has the error of the face's vacuum level. The lines are for this coverage, and include the field of the species in the other cells. In three PBEsol tests outside metals, a quarter of the coverage moved a line by 0.14 to 0.37 eV, or 14 to 27% of the species' change to the vacuum level. A line also depends on its structure: bonds 0.02 Å shorter moved one molecule's Hf 4f by 0.22 eV.", "substrate": {"about": "Its own lines are of a hole on one atom near the clean slab's middle, which is only 5 Å under its outermost atoms, moved by their initial-state shifts to the mean of that element's atoms there.", "binding_energy_eV": {"In 3d5/2": {"r²SCAN": 448.97, "HSE06": 449.05, "PBEsol": 448.82}, "Ga 2p3/2": {"r²SCAN": 1121.72, "HSE06": 1121.84, "PBEsol": 1121.49}, "Zn 2p3/2": {"r²SCAN": 1025.85, "HSE06": 1025.97, "PBEsol": 1025.75}, "O 1s": {"r²SCAN": 534.55, "HSE06": 534.54, "PBEsol": 534.64}}, "standard_deviation_of_those_atoms'_levels_in_r²SCAN_eV": {"In": 0.35, "Ga": 0.36, "Zn": 0.21, "O": 0.43}, "electronic_permittivity_in_the_slab's_middle_in_r²SCAN": 4.0, "change_of_the_vacuum_level_from_the_clean_face's_in_r²SCAN_eV": 0.15}, "lines": [{"line": "Si 2p3/2", "atom": "Si1", "which_is": "Si in SiH2, bonded to 2 H, and to 2 O of the surface", "atoms_like_it_with_itself": 1, "bond_lengths_ang": {"H": [1.48, 1.5], "surface O": [1.63, 1.63]}, "height_over_the_clean_face's_outermost_heavy_atom_ang": 0.3, "binding_energy_eV": {"r²SCAN": 106.04, "HSE06": 106.11, "PBEsol": 105.9}, "shifts": [{"from": "free SiH3(NiPr2)'s Si bonded to 3 H and N", "eV": {"r²SCAN": -0.37, "HSE06": -0.33, "PBEsol": -0.49}, "initial-state_part_in_r²SCAN_eV": 0.36, "final-state_part_in_r²SCAN_eV": -0.73}], "in_r²SCAN": {"bader_charge_without_and_with_the_hole_e": [2.95, 2.61], "species'_gain_of_bader_electrons_with_the_hole": 0.46, "correction_for_the_hole's_images_already_included_eV": 2.9}}, {"line": "O 1s", "atom": "O2", "which_is": "surface O bonded to Ga, and to Si of the species", "atoms_like_it_with_itself": 2, "bond_lengths_ang": {"Ga": [1.81], "species Si": [1.63]}, "height_over_the_clean_face's_outermost_heavy_atom_ang": -0.3, "binding_energy_eV": {"r²SCAN": 535.71, "HSE06": 535.72, "PBEsol": 535.73}, "shifts": [{"from": "the substrate's own line", "eV": {"r²SCAN": 1.16, "HSE06": 1.18, "PBEsol": 1.09}, "initial-state_part_in_r²SCAN_eV": 0.02, "final-state_part_in_r²SCAN_eV": 1.14}], "in_r²SCAN": {"bader_charge_without_and_with_the_hole_e": [-1.48, -0.84], "range_of_the_like_atoms'_initial-state_shifts_from_this_one_eV": [0.0, 0.12], "correction_for_the_hole's_images_already_included_eV": 2.78}}], "agreement_of_the_functionals": {"shifts_whose_sign_they_agree_on": 2, "shifts_whose_sign_they_disagree_on": 0, "their_mean_span": "0.12 eV, or 16% of the shifts' mean size"}, "clean_face's_top_atoms'_binding_energies_in_r²SCAN_eV": ["O bonded to H, Ga and In, 2.7 Å deep: 535.99", "O bonded to H, Ga and In, 0.3 Å deep: 537.20", "O bonded to H and Ga, 0.0 Å deep: 536.09", "O bonded to H and Ga, 0.4 Å deep: 536.46", "O bonded to H and 2 Zn, 1.8 Å deep: 536.45", "O bonded to H, In and Zn, 0.5 Å deep: 535.83"], "structure": {"about": "In Å, with z along the outward normal. The atoms with lines are numbered, and the rest of the species and the slab's nearest atoms follow.", "cell_ang": [[10.829, 0.0, 0.0], [0.318, 10.751, 0.0], [0.0, 0.0, 24.0]], "atoms": ["Si1 0.00 0.00 0.00", "O2 0.39 1.43 -0.68", "H 0.04 0.16 1.47", "H -1.39 -0.38 -0.40", "O 0.98 -1.22 -0.45", "Ga 1.05 1.64 -2.35", "H -2.77 1.15 -1.29", "H 3.06 2.35 0.06", "O -3.17 1.16 -2.16", "O 2.35 0.34 -2.68", "Ga 2.41 -1.12 -1.52", "O -0.06 0.99 -3.68", "O 1.71 3.27 -2.83", "H -2.36 -3.54 -1.03", "O 3.79 2.45 -0.56", "H -4.20 -0.23 -2.61"]}, "run_times": ["the ground state of a slab in VASP, in PBEsol and then r²SCAN and then HSE06, with its answer to a field (106 atoms): 1,242 s on 16 vCPUs (AMD EPYC).", "a core hole of a slab in VASP, in PBEsol and then r²SCAN and then HSE06, 2 runs (106 atoms): 1,055 to 1,208 s each on 16 vCPUs (AMD EPYC, Intel Xeon)."]}